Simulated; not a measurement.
{"formula": "RbYHgO3", "space_group": "P2_1/m", "property": "relaxed structure and formation energy", "method": {"name": "r²SCAN", "program": "dft", "known_error": "On oxides and halides in our tests, it missed measured formation enthalpies by 0.07 eV per atom and volumes by 1% on average. Its competing phases and elements may have used any of our builds. Put on one zero, their energies agreed within 0.13 meV per atom in nine of ten, but about one magnetic run in fifty ended in another state."}, "notes": ["A learned potential took the relaxation's first steps, and DFT finished it. No distortion of lower symmetry was looked for, except any that an order of spins or orbitals brings, so the crystal may be unstable against one.", "The values with spin–orbit coupling rest on a further run, with no atom moved. All the others leave it out.", "The hull is built from a list of measured and predicted phases of these elements, in the same method. Most of those were relaxed by a learned potential and then loosely by DFT, which in a few left the potential's cell as it was.", "In our tests the cohesive energies of 22 transition metals missed by 0.4 eV per atom on average, and a compound carries its elements' errors in proportion.", "A label such as O1 counts that element's sites, in the structure's order.", "The formation energy is relative to bcc Rb, hcp Y (ferromagnetic in r²SCAN, unlike the real metal; the moments lower that metal by about 40 meV per Y atom), solid Hg and O₂ molecules.", "Our list of phases has no other structure of this formula, so none was compared.", "The gap in r²SCAN is typically 20 to 30% too narrow, by our tests."], "values": {"formation_energy_eV_per_atom": -2.148, "energy_above_hull_meV_per_atom": 23, "cohesive_energy_eV_per_atom": 4.46, "band_gap_eV": 2.78, "gap_is_direct": false, "least_direct_gap_eV": 2.87, "density_g_per_cm3": 6.03, "volume_Å3_per_atom": 19.41, "magnetic_order": "none", "formation_energy_with_spin_orbit_eV_per_atom": -2.157, "band_gap_with_spin_orbit_eV": 2.75, "least_direct_gap_with_spin_orbit_eV": 2.81, "dimensions_of_bonding": 3, "is_polar": false, "nearest_neighbours_Å": {"Hg–O": 1.95, "Y–O": 2.26, "Rb–O": 2.74}, "neighbours": {"Rb": "6 O at 2.74 to 3.21 Å", "Y": "6 O at 2.26 to 2.36 Å [YO₆ octahedron, angles 79 to 103°]", "Hg": "2 O at 1.95 and 1.98 Å (180° apart)", "O1": "1 Hg at 1.95 Å, 1 Y at 2.26 Å and 2 Rb at 2.74 Å", "O2": "1 Hg at 1.98 Å, 2 Y at 2.36 Å and 1 Rb at 2.77 Å", "O3": "3 Y (2 at 2.27 and 1 at 2.29 Å) and 3 Rb (2 at 3.06 and 1 at 3.21 Å)"}, "shortest_distances_of_other_pairs_Å": {"Hg–Hg": 3.37, "Y–Y": 3.45, "Rb–Rb": 3.55, "Y–Hg": 3.75, "Rb–Y": 3.85, "Rb–Hg": 3.98}, "lowest_mixture_of_other_formulas": [{"formula": "Y2HgO4", "space_group": "C2/m", "share_of_atoms": 0.583, "formation_energy_eV_per_atom": -2.896, "structure_is_from": "the Materials Project"}, {"formula": "Rb2HgO2", "space_group": "I4/mmm", "share_of_atoms": 0.417, "formation_energy_eV_per_atom": -1.155, "structure_is_from": "the Materials Project"}], "energy_above_that_mixture_meV_per_atom": 23}, "structure": {"cell": {"a": 7.137, "b": 3.55, "c": 9.386, "beta": 101.66}, "sites": [["Rb", "2e", 0.0297, 0.25, 0.3356], ["Y", "2e", 0.4689, 0.25, 0.6509], ["Hg", "2e", 0.3004, 0.25, 0.0044], ["O", "2e", 0.247, 0.25, 0.7922], ["O", "2e", 0.3569, 0.25, 0.2196], ["O", "2e", 0.6619, 0.25, 0.4833]], "relaxed_in": "r²SCAN", "before_relaxation": {"source": "a calculated one from the Alexandria database", "space_group": "P2_1/m", "cell": {"a": 7.288, "b": 3.604, "c": 9.465, "beta": 101.8}, "sites": [["Rb", "2e", 0.0344, 0.25, 0.3324], ["Y", "2e", 0.4669, 0.25, 0.6503], ["Hg", "2e", 0.3004, 0.25, 0.0017], ["O", "2e", 0.2414, 0.25, 0.7871], ["O", "2e", 0.3605, 0.25, 0.2193], ["O", "2e", 0.659, 0.25, 0.4842]]}}, "notes_on_the_results": {"notes": ["Through its 6 O, Y shares edges with 4 Y. That count leaves out Rb and Hg.", "No moments survive from a start with parallel spins.", "The band gap is indirect, from the zone-boundary point k = (0, 0, 0.5) to Γ. The least direct gap lies at the zone-boundary point k = (0, 0, 0.5). Here k is in the reciprocal axes of the conventional cell."]}, "run_times": {"relaxation_and_ground_state": ["The learned potential PET-MAD, first guess at the structure, which DFT may not use (12 atoms): 19 s on 4 vCPUs (Intel Xeon).", "r²SCAN single point, 3 runs (12 atoms): from 5 s (30 k-points) to 11 s (168 k-points) on 4 vCPUs (AMD EPYC), summing to 25 s.", "r²SCAN relaxation (12 atoms, 48 k-points, 6 steps): 7 s on 16 vCPUs (Intel Xeon).", "r²SCAN single point with band energies (12 atoms, 48 k-points, bands at 109 k-points): 4 s on 16 vCPUs (AMD EPYC).", "r²SCAN single point with band energies (12 atoms, 48 k-points, bands at 44 k-points): 8 s on 4 vCPUs (AMD EPYC).", "r²SCAN+SOC single point with band energies (12 atoms, 30 k-points, bands at 13 k-points): 6 s on 16 vCPUs (Intel Xeon).", "Together these used 8.0 vCPU-minutes."]}}